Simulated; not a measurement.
{"formula": "Na2Cr2VTe6", "space_group": "C2/m", "property": "electric field gradients and quadrupole couplings", "method": {"name": "r²SCAN+rVV10", "program": "dft", "known_error": "In our tests on 74 crystals, none a known magnet or with a U, 83 quadrupole couplings lay typically 10% from the measured ones, but small ones can be far off, and in four salts with nearly degenerate d orbitals Fe's Mössbauer splittings were mostly 1.6 to 3 times too large."}, "notes": ["The gradients are for atoms at rest. Vzz is the tensor's principal value of largest size. A coupling is the size of eQVzz/h, for the isotope's tabulated quadrupole moment Q (Stone, IAEA, INDC(NDS)-0833, 2021). A site's number counts its element's sites in the structure's order.", "Spin–orbit coupling is left out, which can move the gradients at and beside Te. In our tests it moved some heavy elements' by next to nothing, and Bi's in Bi₂Se₃ by over half.", "The gradients are those of the magnetic state, whose order, uneven filling of the orbitals or slight distortion can give a site a gradient or an asymmetry that the structure's symmetry forbids. Where it makes a site's atoms differ, the largest is given. An NQR line leaves out the hyperfine field of that order, which would split it.", "The remaining notes are on the crystal's structure and ground state.", "r²SCAN+rVV10 can give a metal moments that are too large, or that the real one lacks, and can choose the wrong order."], "caution": "Some of these results are doubtful; see the notes after them.", "values": {"sites": {"Na": {"Vzz_1e21_V_per_m2": -0.25, "asymmetry": 0.13, "Vzz_axis": "at 40° to its shortest bond (to Te)", "isotope": "23Na", "quadrupole_coupling_size_MHz": 0.622, "highest_NQR_line_MHz": 0.312}, "Cr": {"Vzz_1e21_V_per_m2": -0.72, "asymmetry": 0.35, "isotope": "53Cr", "quadrupole_coupling_size_MHz": 2.59, "highest_NQR_line_MHz": 1.32}, "V": {"Vzz_1e21_V_per_m2": -6.7, "asymmetry": 0.37, "isotope": "51V", "quadrupole_coupling_size_MHz": 8.42, "highest_NQR_line_MHz": 1.78}, "Te1": {"Vzz_1e21_V_per_m2": -15.0, "asymmetry": 0.53}, "Te2": {"Vzz_1e21_V_per_m2": -13.5, "asymmetry": 0.68}}}, "structure": {"cell": {"a": 6.836, "b": 11.605, "c": 7.903, "beta": 106.56}, "sites": [["Na", "4g", 0, 0.1649, 0], ["Cr", "4h", 0, 0.3304, 0.5], ["V", "2c", 0, 0, 0.5], ["Te", "4i", 0.2704, 0, 0.295], ["Te", "8j", 0.2403, 0.1655, 0.7076]], "relaxed_in": "r²SCAN+rVV10", "starting_structure": "a calculated one from the Alexandria database"}, "ground_state": {"method": "r²SCAN+rVV10", "program": "dft", "energy_above_hull_meV_per_atom": 53, "magnetic_order": "ferromagnetic", "kind_of_order_is_decided_in_this_method": false}, "notes_on_the_results": {"notes": ["At Cr, V, Te1 and Te2, a coarser mesh of k-points may change the gradient by up to a quarter, or by 0.04 × 10²¹ V/m² where it is small.", "The remaining notes are on the crystal's structure and ground state.", "The magnetic order is undecided, since the lowest states are too close to rank with confidence."]}, "run_times": {"this_property": ["r²SCAN+rVV10 single point with electric field gradients, 2 runs (11 atoms, spin-polarised): 1.7 min (360 k-points) and 3.9 min (648 k-points) on 16 vCPUs (Intel Xeon)."]}}